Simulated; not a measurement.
{"formula": "Tl2MgF4", "space_group": "I4/mmm", "property": "relaxed structure and formation energy", "method": {"name": "r²SCAN", "program": "our DFT code", "known_error": "On oxides and halides in our tests, it missed measured formation enthalpies by 0.07 eV per atom and volumes by 1% on average. Its competing phases and elements may have used any of our builds. Put on one zero, their energies agreed within 0.13 meV per atom in nine of ten, but about one magnetic run in fifty ended in another state."}, "notes": ["A learned potential took the relaxation's first steps, and DFT finished it. No distortion of lower symmetry was looked for, except any that an order of spins or orbitals brings, so the crystal may be unstable against one.", "The values with spin–orbit coupling rest on a further run, with no atom moved. All the others leave it out. In our tests on six compounds, our DFT code and VASP differed by 0.01 eV per atom on average in the coupling's effect on the formation energy.", "The hull is built from a list of measured and predicted phases of these elements, in the same method. Most of those were relaxed by a learned potential and then loosely by DFT, which in a few left the potential's cell as it was.", "Without spin–orbit coupling, which lowers free atoms of Tl, Pb, Bi and Po, the cohesive energy is too high.", "A label such as F1 counts that element's sites, in the structure's order.", "The formation energy is relative to hcp Tl, hcp Mg and F₂ molecules.", "Without spin–orbit coupling, the gap in r²SCAN of a halide of Tl or Pb is typically about 10% too narrow.", "With spin–orbit coupling a gap in r²SCAN is usually too narrow, so it needn't be nearer the real one than the gap without."], "structure": {"cell": {"a": 4.001, "c": 14.271}, "sites": [["Tl", "4e", 0, 0, 0.3493], ["Mg", "2a", 0, 0, 0], ["F", "4c", 0, 0.5, 0], ["F", "4e", 0, 0, 0.1385]], "relaxed_in": "r²SCAN", "before_relaxation": {"source": "a calculated one, made by putting other elements into a structure from the Materials Project or the Crystallography Open Database and relaxing it with the learned potential PET-OMat", "space_group": "I4/mmm", "cell": {"a": 4.081, "c": 14.506}, "sites": [["Tl", "4e", 0, 0, 0.3506], ["Mg", "2a", 0, 0, 0], ["F", "4c", 0, 0.5, 0], ["F", "4e", 0, 0, 0.1388]]}}, "values": {"formation_energy_eV_per_atom": -2.738, "energy_above_hull_meV_per_atom": 0, "cohesive_energy_eV_per_atom": 4.08, "band_gap_eV": 4.04, "gap_is_direct": true, "least_direct_gap_eV": 4.04, "density_g_per_cm3": 7.4, "volume_Å3_per_atom": 16.32, "magnetic_order": "none", "formation_energy_with_spin_orbit_eV_per_atom": -2.683, "band_gap_with_spin_orbit_eV": 3.82, "least_direct_gap_with_spin_orbit_eV": 3.82, "dimensions_of_bonding": 3, "is_polar": false, "nearest_neighbours_Å": {"Mg–F": 1.98, "Tl–F": 2.83}, "neighbours": {"Tl": "9 F (4 at 2.83, 4 at 2.94 and 1 at 3.01 Å)", "Mg": "6 F (2 at 1.98 and 4 at 2.00 Å) [MgF₆ octahedron]", "F1": "2 Mg at 2.00 Å (180° apart) and 4 Tl at 2.94 Å", "F2": "1 Mg at 1.98 Å and 5 Tl (4 at 2.83 and 1 at 3.01 Å)"}, "shortest_distances_of_other_pairs_Å": {"Tl–Mg": 3.55}, "lowest_mixture_of_other_formulas": [{"formula": "Tl4Mg3F10", "space_group": "I4/mmm", "share_of_atoms": 0.809, "formation_energy_eV_per_atom": -2.932, "structure_is_from": "Alexandria"}, {"formula": "TlF", "space_group": "Pbcm", "share_of_atoms": 0.191, "formation_energy_eV_per_atom": -1.882, "structure_is_from": "the Materials Project"}], "energy_above_that_mixture_meV_per_atom": -6}, "notes_on_the_results": {"notes": ["Through its 9 F, Tl shares faces with 5 Tl and 4 Mg, edges with 4 Tl, and corners with 8 Tl and 1 Mg. Through its 6 F, Mg shares faces with 8 Tl, and corners with 2 Tl and 4 Mg (Mg–F–Mg 180°).", "Another structure of this formula, one built by analogy with a form of Tl₂BeF₄, in space group Pnma, lies 121 meV per atom above the crystal.", "The relaxed crystal is itself among the listed phases, one from OQMD.", "No moments survive from a start with parallel spins.", "The band gap is direct, at a point near k = (0.45, 0, 0.99). Here k is in the reciprocal axes of the conventional cell."]}, "run_times": {"relaxation_and_ground_state": ["Our DFT code, r²SCAN single point, 2 runs (7 atoms): 6 s (72 k-points, spin-polarised) and 6 s (75 k-points) on 4 vCPUs (Intel Xeon).", "Our DFT code, r²SCAN relaxation, 2 runs (7 atoms): 8 s (72 k-points, 6 steps) and 14 s (400 k-points, 2 steps) on 4 vCPUs (Intel Xeon).", "Our DFT code, r²SCAN single point with band energies, 5 runs (7 atoms, 72 k-points): from 7 s (bands at 24 k-points) to 11 s (bands at 11 k-points) on 4 vCPUs (Intel Xeon), summing to 45 s.", "Our DFT code, r²SCAN+SOC single point with band energies (7 atoms, 75 k-points, bands at 9 k-points): 12 s on 4 vCPUs (Intel Xeon).", "Our DFT code, r²SCAN+SOC single point with band energies (7 atoms, 75 k-points, with a search for the band edges over many further k-points): 11 s on 16 vCPUs (Intel Xeon).", "Together these used 9.0 vCPU-minutes."]}}